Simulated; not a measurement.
{"formula": "Sr2Ca(BO3)2", "space_group": "R-3m", "property": "point defect", "of": {"defect": "Li on Ca's site"}, "method": {"name": "r²SCAN supercell at one k-point, searched from several starting structures in PBEsol, corrected for its size, and set against HSE06's band edges", "program": "VASP 6.6.1, with our DFT code for the band edges and the permittivity, and pydefect 0.10.1 for the correction", "known_error": "Twenty-four acceptors' levels were 0.26 eV from measured ones on average, and mostly too deep; formation energies were 0.5 eV off for Schottky and Frenkel pairs, nearly all in halides, and a like calculation of neutral oxygen vacancies was 0.8 eV off."}, "notes": ["Charges from +1 to −1 were calculated, in a supercell of 66 atoms whose images lie 10.0 Å apart. There, at one mean-value k-point, away from Γ, VASP relaxed eight defect structures with PBEsol, and then, with r²SCAN, the best at each charge that the defect held. A relaxation stops, often at its first step in the second functional, once it is predicted to gain under 4 meV more in the first or 8 meV in the second, and that gain is counted. One that runs out of steps may have up to 50 meV left. The size correction (after Kumagai and Oba) uses a static permittivity of 8.8 to 12.8 by axis.", "Only the nearest neighbours are listed, so longer bonds may be left out.", "The remaining notes are on the crystal's structure and ground state.", "The gap in r²SCAN is typically 20 to 30% too narrow, by our tests."], "caution": "Some of these results are doubtful; see the notes after them.", "structure": {"cell": {"a": 5.293, "c": 17.506}, "sites": [["Sr", "6c", 0, 0, 0.2103], ["Ca", "3a", 0, 0, 0], ["B", "6c", 0, 0, 0.4224], ["O", "18h", 0.1504, 0.8496, 0.5773]], "relaxed_in": "r²SCAN", "starting_structure": "a calculated one from the Open Quantum Materials Database"}, "values": {"stable_charges": null, "transition_levels": null, "formation_energy_with_fermi_level_at_valence_band_top_eV": null, "formation_energy_with_fermi_level_in_mid_gap_eV": null}, "ground_state": {"method": "r²SCAN", "program": "our DFT code", "energy_above_hull_meV_per_atom": 30, "magnetic_order": "none"}, "notes_on_the_results": {"notes": ["The band edges are HSE06's, by our DFT code, 5.2 eV apart. Aligned by the mean electrostatic potential, HSE06's valence-band top lies 0.80 eV below r²SCAN's, and its conduction-band bottom 0.25 eV above r²SCAN's, whose gap is 4.17 eV with the supercell's settings. Unless it is said below, a deep level stays put while those edges move, so its depth changes by that edge's shift.", "The defect's levels aren't settled, since at a charge of +1 the whole cell rearranged. Started from the same rearrangement, the perfect supercell falls by 1.16 eV in PBEsol, so at the search's rough settings the crystal itself isn't stable.", "The study goes on without counting those runs of the defect, so none of the numbers below is settled. That leaves no calculated state at a charge of +1, though one there may be stable. It may lie far lower, so any formation energy below may be far too high, and any charge beyond those that were calculated is a guess. As the Fermi level rises through the gap, the defect's charge goes from 0 to −1. (0/−1) isn't settled: at a charge of 0, not every starting structure settled in the search for a distortion that traps its hole. It isn't known whether the defect can turn positive.", "At a charge of −1, it has 6 O at 2.24 to 2.26 Å, where Ca had 6 O at 2.29 Å.", "Formation energy, not settled: 0.05 eV with the Fermi level in mid-gap (2.51 eV or less at the valence-band top and −2.56 eV at the conduction-band bottom), under the conditions of growth that favour the defect most, with chemical potentials, counted from the elements at 0 K, of −2.92 eV for Li and −5.84 eV for Ca, in equilibrium with O₂ gas at 1000 K and 1 bar, solid Ca₃(BO₃)₂ from the Materials Project, solid Sr₃(BO₃)₂ from the Materials Project, solid SrCaB₂O₅ (structure by analogy) and solid LiSrBO₃ from the Materials Project. Where the energy is below zero, the defect would form until it had moved the Fermi level. These energies put the crystal 30 meV per atom above its competing phases of other formulas, so it is taken as level with them, which narrows the chemical potentials' range or fixes them.", "At a charge of +1 at least one starting structure didn't settle, or rearranged the whole cell, and is left out.", "These further numbers aren't settled. At a charge of 0 the search for a trapped hole found one that is bound by 2.85 eV, but without the hole that structure relaxes in PBEsol to 1.45 eV below the counted one at −1. With a calculated band mass of 1.4 free-electron masses, a hydrogen-like model would bind the hole at a charge of 0 by roughly 0.15 eV.", "The remaining notes are on the crystal's structure and ground state.", "Another structure of this formula, one from OQMD in space group C2/m, lies 27 meV per atom below the crystal."]}, "run_times": {"this_property": ["Our DFT code, r²SCAN single point (11 atoms, 108 k-points): 6 s on 4 vCPUs (AMD EPYC).", "Our DFT code, HSE06 single point with band energies (11 atoms, 50 k-points, bands at 1 k-point): 22 s on 16 vCPUs (AMD EPYC).", "Our DFT code, r²SCAN single point with band energies (11 atoms, 196 k-points, bands at 4 k-points): 11 s on 4 vCPUs (AMD EPYC).", "Our DFT code, r²SCAN DFPT Γ-point phonons, permittivity and Born charges with their ground state (11 atoms, 108 k-points, further k-points of its own for the field's response): 19 s on 16 vCPUs (AMD EPYC).", "pydefect, finite-size charge corrections, 14 runs: 2 to 6 s each on 4 vCPUs (AMD EPYC), summing to 44 s.", "Its runs, timed or not, include those on the perfect crystal, and any on an element, but not those behind its hull of competing phases."]}}